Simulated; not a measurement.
{"formula": "CaZnGe2N4", "space_group": "I-4", "property": "band gap", "method": {"name": "HSE06, without phonons or spin–orbit coupling, but for the values that name the coupling", "program": "dft", "known_error": "In our tests on 150 semiconductors to which it gave 1 to 4 eV, HSE06 missed the measured gap by 0.3 eV on average, and was up to about 1 eV too narrow in ionic ones."}, "structure": {"cell": {"a": 4.967, "c": 8.058}, "sites": [["Ca", "2a", 0, 0, 0], ["Zn", "2c", 0, 0.5, 0.25], ["Ge", "2b", 0, 0, 0.5], ["Ge", "2d", 0, 0.5, 0.75], ["N", "8g", 0.192, 0.2313, 0.6361]], "relaxed_in": "r²SCAN", "starting_structure": "a calculated one from the Open Quantum Materials Database"}, "values": {"band_gap_eV": 3.08, "gap_type": "direct", "valence_top_at": "Γ", "conduction_bottom_at": "Γ", "least_direct_gap_eV": 3.08, "band_gap_with_spin_orbit_eV": 3.09}, "ground_state": {"method": "r²SCAN", "program": "dft", "energy_above_hull_meV_per_atom": 83, "band_gap_eV": 2.15, "magnetic_order": "none"}, "notes_on_the_results": {"notes": ["The gap with spin–orbit coupling is HSE06's, plus the 0.01 eV that the coupling adds to the gap in r²SCAN on this structure."]}, "run_times": {"this_property": ["HSE06 single point with band energies (8 atoms, 5×5×5 k-mesh, bands at 4 k-points): 21 s on 16 vCPUs (AMD EPYC).", "r²SCAN+SOC single point with band energies (8 atoms, 5×5×5 k-mesh, with a search for the band edges over many further k-points): 13 s on 16 vCPUs (AMD EPYC).", "Together these used 9.1 vCPU-minutes.", "Of these, the runs added for a study of the band edges with spin–orbit coupling (methods run: r²SCAN+SOC) used 3.5 vCPU-minutes.", "A calculation may also rest on runs that weren't added for it."]}}